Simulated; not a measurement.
{"formula": "Hf2Ni3IrSi4", "space_group": "P-4m2", "property": "orbital make-up of the electronic states", "method": {"name": "r²SCAN, with Löwdin's projections of the states", "program": "our DFT code", "known_error": "In our tests on 61 crystals, our DFT code and VASP agreed within 0.05 eV on a centre and 1 point on a share nine times in ten, but another choice of orbitals often changes a share by 10 to 60% of itself, and typically moves a centre by 0.1 eV, or by 0.3 for an early metal's d and 0.7 for a metal's p."}, "notes": ["Our DFT code projects the states on free atoms' orbitals, made orthogonal by Löwdin's method, and our own script averages over energy, so counts and shares are approximate.", "A shell's centre is the mean energy of the middle 80% of its filled states, over all its element's atoms, and its marks are the means around their 10% and 90% points. Its count includes its share of the bonds, so a formally empty shell has one too.", "Energies are from the Fermi level, and states are counted down to −12 eV, or −17 for Hf 5d and Si 3p. A shell may have gaps between its marks, so its centre is a mean and needn't be a level. Weight in a distant band can pull a mark far out, and the centre too.", "Densities of states are of both spins, and are converged to about 5%, except beside narrow peaks and in dips. Those at the Fermi level are averaged over about 0.1 eV, so beside a steep edge they take in its tail.", "The rest of the states lies in shells that aren't named, such as most elements' outer s, or in no orbital, as between the atoms. Most metals' empty p shells aren't projected on, so their neighbours' counts and shares take in part of that weight.", "These states are calculated without spin–orbit coupling, which would split Hf 5d and Ir 5d."], "values": {"filled_shells": {"Hf 5d": {"electrons_per_atom": 3.2, "centre_eV": -3.08, "lower_mark_eV": -7.9, "upper_mark_eV": -0.5}, "Ni 3d": {"electrons_per_atom": 8.9, "centre_eV": -2.98, "lower_mark_eV": -4.8, "upper_mark_eV": -1.6}, "Ir 5d": {"electrons_per_atom": 8.1, "centre_eV": -4.17, "lower_mark_eV": -6.8, "upper_mark_eV": -1.6}, "Si 3p": {"electrons_per_atom": 3.0, "centre_eV": -4.7, "lower_mark_eV": -8.3, "upper_mark_eV": -1.4}}, "states_at_the_fermi_level_per_eV_per_atom": 0.3, "mean_states_per_eV_per_atom_in_ranges_from_the_fermi_level": {"−1.5 to 0 eV": 0.45, "−0.3 to 0 eV": 0.26, "0 to 0.3 eV": 0.28, "0 to 1.5 eV": 0.35}, "shares_at_the_fermi_level_percent": {"Hf 5d": 34, "Ni 3d": 26, "Si 3p": 19, "Ir 5d": 13, "the rest": 10}, "states_at_the_fermi_level_per_eV_per_atom_of_its_element": {"Hf 5d": 0.5, "Ni 3d": 0.25, "Ir 5d": 0.37, "Si 3p": 0.14}}, "structure": {"cell": {"a": 3.735, "c": 9.856}, "sites": [["Hf", "2g", 0, 0.5, 0.2496], ["Ni", "1a", 0, 0, 0], ["Ni", "2g", 0, 0.5, 0.6325], ["Ir", "1b", 0.5, 0.5, 0], ["Si", "1c", 0.5, 0.5, 0.5], ["Si", "1d", 0, 0, 0.5], ["Si", "2g", 0, 0.5, 0.8549]], "relaxed_in": "r²SCAN", "starting_structure": "a calculated one from the Alexandria database"}, "ground_state": {"method": "r²SCAN", "program": "our DFT code", "energy_above_hull_meV_per_atom": 21, "magnetic_order": "none"}, "notes_on_the_results": {"notes": ["Within 1.5 eV of the Fermi level the density of states, per eV and atom and averaged over about 0.1 eV, is highest (0.92) at the lower end of that range. Within 1.5 eV of the Fermi level it is lowest (0.12) at +1.35 eV."]}, "run_times": {"this_property": ["Our DFT code, r²SCAN single point with density of states (10 atoms, 400 k-points, 2,268-point k-mesh for the density of states): 34 s on 16 vCPUs (AMD EPYC)."]}}